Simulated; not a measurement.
{"formula": "Cu2CdSiS4", "space_group": "Pmn2_1", "property": "an insulator's quasiparticle gap, as photoemission measures it", "method": {"name": "G₀W₀, starting from the crystal as relaxed in r²SCAN", "program": "dft", "settings": {"start": "PBE"}, "as_run": ["G₀W₀ from PBE, by the DFT code, on the structure that r²SCAN relaxed in the DFT code, with the screening's full dependence on frequency and without spin–orbit coupling or phonons."], "by_quantity": ["band gap, least direct gap: G₀W₀ from PBE"], "in_general": "One step of many-body perturbation theory corrects a starting functional's band edges for screened exchange and correlation. Excitons, phonons and spin–orbit coupling, which usually lower absorption edges, are left out. Started from r²SCAN it averaged 0.1 eV above 24 simple solids' measured gaps, and started from HSE06 0.3, scattering by 0.2. Those tests extrapolated the basis, where this calculation takes the DFT code's correction for it, and their errors needn't hold where compact d or f levels form a band edge. The DFT code calculates the quasiparticle levels. Our own scripts extrapolate them in k-points, apply the DFT code's correction for the incomplete basis, interpolate the corrections onto the crystal's denser bands, and for heavy atoms may estimate spin–orbit coupling from its effect in r²SCAN.", "caveats": ["One step of GW depends on its start. From PBE it usually leaves gaps too narrow, most with shallow filled d levels, or where it more than doubles PBE's gap."]}, "notes": ["G₀W₀ from PBE, by the DFT code, on the structure that r²SCAN relaxed in the DFT code, with the screening's full dependence on frequency and without spin–orbit coupling or phonons."], "caution": "Some of these results are doubtful; see the notes after them.", "values": {"band_gap_by_G₀W₀_from_PBE_in_eV": 2.3, "least_direct_gap_by_G₀W₀_from_PBE_in_eV": 2.3, "excess_of_the_least_direct_gap_over_the_band_gap_by_G₀W₀_from_PBE_in_eV": 0}, "structure": {"cell": {"a": 7.611, "b": 6.44, "c": 6.239}, "sites": [["Cu", "4b", 0.2484, 0.1752, 0], ["Cd", "2a", 0, 0.3468, 0.4969], ["Si", "2a", 0, 0.6809, 0.9934], ["S", "2a", 0, 0.359, 0.9042], ["S", "2a", 0, 0.7086, 0.3361], ["S", "4b", 0.2238, 0.8405, 0.8653]], "relaxed_in": "r²SCAN", "starting_structure": "a calculated one from the Materials Project"}, "notes_on_the_results": {"notes": ["Band gap by G₀W₀: 2.30 eV, direct, at Γ.", "In PBE, G₀W₀'s two edge states lie 1.06 eV apart. With bare exact exchange in place of PBE's exchange and correlation they would lie 10.9 eV apart, so screening takes back 8.6 eV. The quasiparticles' weights Z are 0.71 at the top and 0.79 at the bottom.", "Convergence: 32 k-points, with the screening and the empty bands cut off at 100 eV, give an unconverged 1.81 eV between the final edge states. Extrapolating the mesh, from 16 and 32 points, changes that by +0.03 eV. The DFT code's own correction for the incomplete basis, taken from two further runs on that finer mesh, one without it and one with it and with the program's own choice of bands and screening cutoff, changes those states' separation by +0.47 eV. The numerical error is about ±0.25 eV, mostly from the basis. That error's share from the basis isn't measured for this crystal, but is taken as 40% of the correction, and at least 0.25 eV.", "The compact d levels of Cu converge very slowly with the basis in GW, so where they form a band edge, the gap rests on the DFT code's correction for that basis, and may be off by a few tenths of an eV. Spin–orbit coupling changes r²SCAN's gap by under 0.02 eV."], "on_the_method": {"caveats": ["The compact d levels of Cu converge very slowly with the basis in GW, so where they form a band edge, the gap rests on the DFT code's correction for that basis, and may be off by a few tenths of an eV.", "The numerical error is about ±0.25 eV, mostly from the basis. That error's share from the basis isn't measured for this crystal, but is taken as 40% of the correction, and at least 0.25 eV."], "uncertainty_of_the_calculation": {"band gap": "0.25 eV"}}}, "run_times": {"this_calculation": ["G₀W₀@PBE quasiparticle energies with their ground state (16 atoms, 16 k-points, 780 bands, 100 eV screening cutoff): 11 min on 4 vCPUs (AMD EPYC).", "G₀W₀@PBE quasiparticle energies with their ground state (16 atoms, 32 k-points, 780 bands, 100 eV screening cutoff): 14 min on 16 vCPUs (Intel Xeon).", "G₀W₀@PBE quasiparticle energies without the basis correction, with their ground state (16 atoms, 32 k-points, 780 bands, 100 eV screening cutoff): 2.2 min on 16 vCPUs (Intel Xeon).", "G₀W₀@PBE quasiparticle energies with the basis correction, with their ground state (16 atoms, 32 k-points, 483 bands, 100 eV screening cutoff): 99 s on 16 vCPUs (Intel Xeon).", "r²SCAN single point with band energies (16 atoms, 36 k-points, bands at 7 k-points): 15 s on 4 vCPUs (AMD EPYC).", "r²SCAN+SOC single point with band energies (16 atoms, 36 k-points, with a search for the band edges over many further k-points): 29 s on 16 vCPUs (AMD EPYC).", "Together these used 5.7 vCPU-hours."]}}